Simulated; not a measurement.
{"formula": "SrIrCl6", "space_group": "C2/c", "property": "band gap", "method": {"name": "HSE06, without phonons or spin–orbit coupling", "program": "The DFT code (and the DFT code for the ground state's spin–orbit coupling)", "known_error": "In our one test on a magnet of a 4d or 5d metal HSE06's gap was about 2 eV wider than the measured one, and in 44 magnetic insulators of 3d metals it missed by 0.7 eV on average."}, "notes": ["The least direct gap is taken within one spin.", "HSE06 with spin–orbit coupling isn't set up here for magnets.", "Spin–orbit coupling, which is left out, may change this gap.", "An atomic sphere holds only a third to three quarters of a 4d or 5d ion's spin.", "Coordinates of k are in the reciprocal axes of the conventional cell.", "The remaining notes are on the crystal's structure and ground state.", "The ground state's two gaps alone don't show whether spin–orbit coupling has inverted the bands.", "Without a U, r²SCAN+rVV10 can turn an insulating oxide or halide with moments into a metal.", "The magnetic orders were compared without spin–orbit coupling, which is strong on Ir, and can change which is lowest.", "r²SCAN+rVV10 can give a metal moments that are too large, or that the real one lacks, and can choose the wrong order."], "caution": "The crystal's structure or ground state is in some doubt; see the notes after the results.", "values": {"band_gap_eV": 0.81, "gap_type": "indirect", "valence_top_at": "zone-boundary point k = (1, 0, 0)", "conduction_bottom_at": "zone-boundary point k = (0.5, 0.5, −0.5)", "least_direct_gap_eV": 0.87, "least_direct_gap_at": "zone-boundary point k = (1, 0, 0)", "band_gap_with_spin_orbit_eV": null, "sizes_of_the_largest_moments_within_atomic_spheres_μB": {"Ir": 0.57}}, "structure": {"cell": {"a": 9.258, "b": 8.09, "c": 10.399, "beta": 94.68}, "sites": [["Sr", "4e", 0, 0.525, 0.25], ["Ir", "4c", 0.25, 0.25, 0], ["Cl", "8f", 0.0218, 0.1738, 0.9173], ["Cl", "8f", 0.1813, 0.4729, 0.503], ["Cl", "8f", 0.1857, 0.2131, 0.2117]], "relaxed_in": "r²SCAN+rVV10", "starting_structure": "a guess, made by putting other elements into another crystal's structure, and relaxing or resizing it with learned potentials"}, "ground_state": {"method": "r²SCAN+rVV10", "program": "The DFT code, and the DFT code for spin–orbit coupling, in r²SCAN's locally collinear form", "energy_above_hull_meV_per_atom": 0, "band_gap_eV": 0.0, "band_gap_with_spin_orbit_eV": 0.17, "magnetic_order": "ferromagnetic", "kind_of_order_is_decided_in_this_method": false}, "notes_on_the_results": {"notes": ["Both edges belong to the minority spin.", "The structure was relaxed as a metal's, since r²SCAN+rVV10 leaves it no gap.", "The remaining notes are on the crystal's structure and ground state.", "The magnetic order is undecided, since the lowest states are too close to rank with confidence.", "Spin–orbit coupling takes the ground state's largest spin moment from 0.49 to 0.05 μB.", "The run with the coupling has a gap of 0.17 eV, and the ground state has none without it, where one under 0.05 eV counts as none.", "With spin–orbit coupling, Ir's spin density can point many ways within each atom, and r²SCAN has no unique form for that. The run with it takes the locally collinear form, which follows the spin's direction at each point. The gap and Ir's spin can depend strongly on that choice, and on the code. The projected form, which is the DFT code's default and takes only the spin along one axis, tends to give narrower gaps, and the multicollinear form wider ones. None is known to be the most accurate."]}, "run_times": {"this_property": ["HSE06 single point with band energies, 3 runs (16 atoms, 48 k-points, spin-polarised): from 40 s (bands at 5 k-points) to 67 s (bands at 11 k-points) on 32 vCPUs (AMD EPYC), summing to 2.8 min.", "PBEsol+U single point, 5 runs (16 atoms, 9 k-points, spin-polarised): 7 to 17 s each on 4 vCPUs, summing to 59 s.", "PBEsol+U search for the lowest filling of the orbitals (16 atoms, 9 k-points, spin-polarised, light settings): 3.0 min on 4 vCPUs (Intel Xeon).", "Together these used 1.8 vCPU-hours."]}}